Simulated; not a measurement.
{"property": "capture of carriers at a defect's level", "host": "rutile TiO₂", "formula": "TiO2", "space_group": "P4_2/mnm", "defect": "Os on a site of Ti", "symbol": "Os_Ti", "level": "(+3/+2)", "series": ["Capture at the levels of Os_Ti in rutile TiO₂", "Capture at the (+3/+2) level of Os_Ti in rutile TiO₂, alone and with a neighbouring defect", "Capture at the (+3/+2) level of defects on a site of Ti in rutile TiO₂", "Capture at the (+3/+2) level of Os on a cation's site, in several hosts"], "method": "Every value is calculated by DFT, and not measured, in our plane-wave PAW DFT code. Each is under its method's name: the screened hybrid HSE06; DD-r²SCAN, which is r²SCAN with a share of 1/ε∞ = 0.143 of unscreened exact exchange; the middle-range hybrid HISS; or plain r²SCAN, whose gap is too narrow. The cell has 144 sites, on r²SCAN's lattice, with one mean-value k-point and smooth cutoffs centred on 510 eV (HSE06 and HISS) and 540 eV (DD-r²SCAN and r²SCAN). Each charge's start came from a search of many sites, shapes and spins in r²SCAN and HSE06. HSE06 relaxed those starts. To find two states that a downhill path joins, one charge's structure is then given the other charge and relaxed. Each method relaxed both states at those spins, and followed each along the line through the minima, with closed shells kept unpolarised. Lower electronic states were searched for at both minima's structures, and not at the other points. The points take a looser SCF tolerance than the default, which moved a test's energy by under 0.2 meV. Where the carrier leaves its orbital on the defect, the difference of the two curves is extended as a straight line. Levels have Kumagai and Oba's correction (Phys. Rev. B 89, 195205), and count from that method's own band edges. The ions beyond the cell are added, as a second vibration that a point charge displaces, to the relaxation energies, Huang–Rhys factors, light, barriers and cross-sections. Cross-sections follow Alkauskas, Yan and Van de Walle (Phys. Rev. B 90, 075202), on each method's anharmonic curves. All take HSE06's electron–phonon coupling with the bands within 26 meV of the edge, uncorrected for the cell's charge, and a point charge's Sommerfeld factor at HSE06's harmonic mean mass. That analysis is by our own code. There is no spin–orbit coupling, dispersion term, vibrational entropy or narrowing of the gap by vibrations.", "lab_check": {"result": "This kind missed most of the marks that were set before it was compared with measurements. Only its levels passed. The figures are HSE06's, mostly for Si, Ge and GaN, and no gate oxide or silicon nitride was checked.", "levels": "Passed in HSE06 and DD-r²SCAN, and missed in the other two. 55 of 57 were found, and missed by 0.13 eV on average (10% of the gap), and by up to 0.67. DD-r²SCAN's missed by 0.13, HISS's by 0.18 and r²SCAN's by 0.28. Differences within a host missed by 0.14 eV, which is 90% of their mean size, though those over 0.2 eV had the right sign in 93% of pairs. The only three in oxides (Ga₂O₃ and ZnO) were all about 0.4 eV too shallow (34 to 71% of their depth). HSE06's gaps of GaN and AlN are 8% too narrow, and the other hybrids' 5 to 16% too wide. Oxides' gaps may be further off.", "relaxation_energies": "Missed. 20 were too large by 0.17 eV on average (53% of the measured mean), as an offset and not a factor, and the other hybrids' were larger still. In GaN about 0.07 eV of that comes from how the measured ones are defined. Changes within a host were good to 28%, and those over 0.1 eV had the right sign in 96% of pairs. Ten phonon energies were 37% too low, largely as they leave out the ions beyond the cell.", "light": "Missed. All 16 energies were too low, by 0.45 eV on average (17%; DD-r²SCAN's missed by 12% and HISS's by 11%) and by up to 1.3 in ZnO, though changes over 0.2 eV within a host all had the right sign. Ten widths in GaN were within 11% on average, but their order was unreliable.", "cross_sections": "Missed badly. 30 of 44 got a value. The 16 that release under three times their relaxation energy were off by a median factor of 10, and by up to 10⁵. The other 14 were off by a median factor of about 6,000, and by up to 10¹⁰ or more, nearly all too low, as were all 7 at attractive centres.", "barriers": "Missed. The cross-sections' own had a value for only 11, which missed by 0.02 eV on average, or as much as their size. Of the 16 classical barriers on the curves, 8 were under 0.1 eV, and the rest were 0.12 to 2.3 eV. So a high barrier or a small cross-section here doesn't show that the real capture is slow."}, "known_error": "A random sample, of 69 levels of 25 defects, was repeated in HSE06 in a cell about twice as large, at one k-point. In gaps over 2 eV the levels moved by 0.3% of the gap on average, the relaxation energies by 1.5% of their mean and the barriers by 5% of theirs. In narrower gaps those were 1.3%, 7% and 27%, the last mostly in a few cases. Cross-sections typically moved under twofold, but at worst by over 10⁵ (in Ge). By the later, fuller set of those repeats, about one in nine distances between the minima, and one in seven Huang–Rhys factors, moved by 10% or more. Searching 26 crossings in all coordinates changed their barriers by about 20% of their mean, and lowered 5 by over 0.1 eV. In a small cell, VASP's HSE06 repeated 172 sums of the two relaxation energies to 0.3% of their mean in the wider gaps, and to 0.5% in the narrower. In one more it ended in another electronic state, and was 55% higher. A barrier that rests on an extended curve is rough. Searching 47 defects again, with three times the random moves, found a state that was over 0.1 eV lower at 5 of their 154 stable charges (3%), all in oxides.", "definitions": "Q is the mass-weighted distance along the straight line from the higher charge's minimum (x = 0) to the lower's (x = 1). A charge's relaxation energy is its energy at the other's structure above its own minimum. Its phonon energy is from the cell's curvature along Q about that minimum, and its Huang–Rhys factor counts the phonons in its relaxation. A barrier on the curves is the least classical energy at which the two states meet, with the carrier at its band's edge. Tunnelling or a crossing off the line can make a real activation energy far lower, and a repulsive centre's field adds to it. Marcus's is (released − λ)²/4λ, for the mean relaxation energy λ, where the two are within twofold. A capture is inverted if it releases more than the final charge's relaxation energy. Light's energies are vertical ones, between the level and that band's edge. They're given where they lie in the gap and both charges keep the carrier on the defect, and don't show that it glows. A width is at half height, for a Gaussian. It takes one vibration along the line for all those in the cell, and so is narrower than they would give wherever soft and stiff ones both take part. A cross-section is for direct capture by many phonons alone, into one final structure, and is the coefficient over √(3kT/m), with the density-of-states mass. It leaves out capture through excited or hydrogen-like states, other vibrations, Auger capture and light, so a real one can be far larger. The carrier is taken to be in its band, though many oxides trap holes by themselves. A host's atom between the sites, with an empty site beside it, has sometimes just swung aside by about 1 Å, with its bonds whole. A small v is a vacancy.", "notes_with_values_in_HSE06_unless_they_name_another_method": ["This host has a very soft polar vibration, so its values depend more than most on the cell and the lattice.", "In this host HSE06 traps a hole with no defect, about 0.23 eV from its band's edge, and an electron about 0.21 eV from its own. So a defect binds one only by as much as its level is deeper than that."], "band_gap_eV": {"HSE06": 3.42, "DD-r²SCAN": 3.47, "HISS": 4.16, "r²SCAN": 2.22}, "level_above_valence_band_eV": {"HSE06": 1.19, "DD-r²SCAN": 1.2, "HISS": 1.29, "r²SCAN": 0.77}, "distance_between_the_minima_u½Å": {"HSE06": 1.66, "DD-r²SCAN": 1.5, "HISS": 1.65, "r²SCAN": 1.2}, "longest_move_of_an_atom_Å": {"HSE06": 0.07, "DD-r²SCAN": 0.07, "HISS": 0.08, "r²SCAN": 0.06}, "part_of_each_relaxation_energy_from_ions_beyond_the_cell_eV": 0.26, "states": [{"charge": 3, "net_spin_μB": 1, "structure_in_HSE06": "One Os lies on a 6-fold site of Ti, with 6 O at 1.82 to 1.88 Å.", "relaxation_energy_eV": {"HSE06": 0.79, "DD-r²SCAN": 0.75, "HISS": 0.88, "r²SCAN": 0.64}, "phonon_energy_meV": {"HSE06": 41, "DD-r²SCAN": 44, "HISS": 45, "r²SCAN": 48}, "Huang_Rhys_factor": {"HSE06": 16.0, "DD-r²SCAN": 14.0, "HISS": 17.0, "r²SCAN": 11.0}}, {"charge": 2, "net_spin_μB": 2, "structure_in_HSE06": "One Os lies on a 6-fold site of Ti, with 6 O at 1.85 to 1.96 Å.", "relaxation_energy_eV": {"HSE06": 0.75, "DD-r²SCAN": 0.72, "HISS": 0.85, "r²SCAN": 0.62}, "phonon_energy_meV": {"HSE06": 41, "DD-r²SCAN": 44, "HISS": 45, "r²SCAN": 48}, "Huang_Rhys_factor": {"HSE06": 15.0, "DD-r²SCAN": 13.0, "HISS": 16.0, "r²SCAN": 10.0}}], "electron_capture": {"reaction": "Os_Ti(+3) + e⁻ → Os_Ti(+2)", "centre": "attractive", "energy_released_eV": {"HSE06": 2.23, "DD-r²SCAN": 2.28, "HISS": 2.87, "r²SCAN": 1.45}, "barrier_rests_on_an_extended_curve_in": "HSE06, DD-r²SCAN, HISS and r²SCAN", "Marcus's_barrier_eV": {"HSE06": 0.7, "DD-r²SCAN": 0.8, "HISS": 1.16, "r²SCAN": 0.27}, "emitted_light_eV": {"HSE06": 1.48, "DD-r²SCAN": 1.56, "HISS": 2.02, "r²SCAN": 0.83}, "its_width_at_0_K_eV": {"HSE06": 0.47, "DD-r²SCAN": 0.47, "HISS": 0.5, "r²SCAN": 0.46}, "absorbed_light_that_frees_the_carrier_eV": {"HSE06": 3.02, "DD-r²SCAN": 3.03, "HISS": 3.75, "r²SCAN": 2.09}, "doubts_on_the_cross_section": "The coupling along the line is very weak, as it is where symmetry forbids it, so other vibrations, or a band just past the edge, may carry the capture. An attractive centre often captures much faster through its hydrogen-like states.", "direct_multiphonon_cross_section_at_300_K_cm²": {"HSE06": 1.1e-24, "DD-r²SCAN": "under 1e-24", "HISS": "under 1e-24", "r²SCAN": 5.4e-21}, "in_HSE06": {"coupling_eV_per_u½Å": 0.0005, "coupling_taken_at": "Os_Ti(+2)", "Sommerfeld_factor_at_300_K": 1.5, "coefficient_at_300_K_cm³_per_s": 1.4e-17, "cross_section_cm²": {"150 K": "under 1e-24", "450 K": 4.1e-24}}}, "hole_capture": {"reaction": "Os_Ti(+2) + h⁺ → Os_Ti(+3)", "centre": "repulsive", "energy_released_eV": {"HSE06": 1.19, "DD-r²SCAN": 1.2, "HISS": 1.29, "r²SCAN": 0.77}, "barrier_rests_on_an_extended_curve_in": "r²SCAN", "barrier_on_the_curves_eV": {"HSE06": 0.05, "DD-r²SCAN": 0.07, "HISS": 0.05, "r²SCAN": 0.01}, "Marcus's_barrier_eV": {"HSE06": 0.06, "DD-r²SCAN": 0.07, "HISS": 0.05, "r²SCAN": 0.01}, "emitted_light_eV": {"HSE06": 0.4, "DD-r²SCAN": 0.44, "HISS": 0.41, "r²SCAN": 0.13}, "absorbed_light_that_frees_the_carrier_eV": {"HSE06": 1.94, "DD-r²SCAN": 1.92, "HISS": 2.14, "r²SCAN": 1.38}, "doubts_on_the_cross_section": "With the coupling at Os_Ti(+2) instead, HSE06 gives 7.4e-17 cm².", "direct_multiphonon_cross_section_at_300_K_cm²": {"HSE06": 1.3e-15, "DD-r²SCAN": 7.8e-16, "HISS": 1.3e-15, "r²SCAN": 2e-15}, "its_range_among_the_hybrids_in_decades": 0.2, "in_HSE06": {"coupling_eV_per_u½Å": 0.025, "coupling_taken_at": "Os_Ti(+3)", "Sommerfeld_factor_at_300_K": 0.63, "coefficient_at_300_K_cm³_per_s": 9.1e-09, "cross_section_cm²": {"150 K": 1.2e-15, "450 K": 1.4e-15}, "its_activation_energy_near_300_K_eV": 0.0}}, "agreement_between_methods": {"the_level_lies": {"in the gap's lower half": "HSE06, DD-r²SCAN, HISS and r²SCAN"}, "the_lower_barrier_on_the_curves_is": {"the hole's": "HSE06, DD-r²SCAN, HISS and r²SCAN"}, "the_electron's_capture_is": {"inverted": "HSE06, DD-r²SCAN, HISS and r²SCAN"}, "the_hole's_capture_is": {"inverted": "HSE06, DD-r²SCAN, HISS and r²SCAN"}, "range_of_λ_among_the_hybrids_as_percent_of_its_mean": 16}, "atoms_in_HSE06": {"orbital_that_takes_the_carrier": "By Löwdin's projections at x = 0.5 and one k-point, which can make like atoms differ, it has 43% on Os1 (mostly d), 10% on O4 (mostly p), 10% on O6 (mostly p), 10% on O1 (mostly p) and 6% on O2 (mostly p), and 2% on the half of the atoms that is furthest from the defect.", "bonds_and_near_distances_that_change_most_Å_from_+3_to_+2": ["Ti2–O2 2.123 → 2.005", "O2–Ti3 2.123 → 2.008", "O2–Os1 1.860 → 1.961", "Ti5–O4 2.099 → 2.012", "Ti4–O6 2.099 → 2.011", "Ti1–O4 2.075 → 1.998"], "columns": "atom | place at x = 0, in Å from the defect's middle | move to x = 1, in Å | moments at x = 0 and 1, in μB | Bader charges likewise", "nearest_atoms": ["Os1 | 0.00 0.00 0.00 | -0.02 -0.02 0.00 | 0.67 1.31 | 2.92 2.72", "O1 | -1.28 -1.29 0.00 | -0.04 -0.04 0.00 | -0.02 0.09 | -1.04 -1.09", "O2 | 1.32 1.31 0.00 | 0.05 0.05 0.00 | -0.01 0.04 | -1.09 -1.17", "Ti1 | 0.00 0.00 3.08 | -0.05 0.03 -0.02 | 0.02 0.02 | 2.45 2.45", "Ti2 | 2.35 2.31 1.56 | -0.03 -0.05 -0.04 | 0.00 0.01 | 2.46 2.47", "Ti3 | 2.31 2.35 -1.56 | -0.04 -0.04 0.04 | 0.00 0.01 | 2.46 2.47", "Ti4 | 2.40 -2.32 -1.47 | -0.04 0.03 0.00 | 0.00 0.01 | 2.46 2.46", "Ti5 | -2.32 2.40 1.48 | 0.04 -0.04 0.00 | 0.00 0.01 | 2.46 2.46"]}, "curves_in_HSE06": {"columns": "x | Q in u½Å | the cell's energy in eV above its own minimum, of Os_Ti(+3) | of Os_Ti(+2). Brackets mark a point that the curve leaves out, as one charge's electrons are changing their state there or before it, and a dash one that wasn't obtained.", "points": ["-2.01 | -3.34 | 2.631 | –", "-1.52 | -2.52 | 1.424 | (3.238)", "-1.02 | -1.70 | 0.617 | (1.995)", "-0.51 | -0.85 | 0.147 | 1.083", "0.00 | 0.00 | 0.000 | 0.496", "0.25 | 0.42 | 0.034 | 0.290", "0.50 | 0.83 | 0.134 | 0.133", "0.75 | 1.25 | 0.300 | 0.034", "1.00 | 1.66 | 0.531 | 0.000", "1.51 | 2.51 | 1.201 | 0.149", "2.01 | 3.35 | (1.728) | 0.613", "2.51 | 4.18 | – | 1.416", "3.02 | 5.02 | – | 2.619"]}, "host_crystal": {"primitive_cell_Å": ["0.0000 0.0000 2.9532", "4.5962 0.0000 0.0000", "0.0000 4.5962 0.0000"], "supercell_matrix": [[3, 0, 2], [-3, 2, 0], [-3, 0, 2]], "nearest_image_Å": 12.8, "means_over_directions_in_r²SCAN": {"optical_permittivity": 7.0, "static_permittivity": 562.0, "mean_longitudinal_optical_phonon_meV": 95}, "masses_of_one_band_and_valley_in_HSE06": {"electron": {"density_of_states": 0.89, "harmonic_mean": 0.84}, "hole": {"density_of_states": 2.6, "harmonic_mean": 2.6}}}, "run_times": ["HSE06 relaxation and search for lower electronic states in our DFT code, 3 runs (144 atoms): 42 to 93 s each on one H100.", "HSE06 in our DFT code: both charges' relaxations, the points of both curves, and the searches for lower electronic states (144 atoms): 222 s on one H100.", "HSE06 relaxation of the perfect supercell, and band edges in the primitive cell, in our DFT code (144 atoms): 18 s on one H200.", "HSE06 electron–phonon couplings with the band edges in our DFT code (144 atoms): 167 s on one H100.", "DD-r²SCAN in our DFT code: both charges' relaxations, the points of both curves, and the searches for lower electronic states (144 atoms): 238 s on one H100.", "DD-r²SCAN relaxation of the perfect supercell, and band edges in the primitive cell, in our DFT code (144 atoms): 30 s on one H200.", "HISS in our DFT code: both charges' relaxations, the points of both curves, and the searches for lower electronic states (144 atoms): 417 s on one H100.", "HISS relaxation of the perfect supercell, and band edges in the primitive cell, in our DFT code (144 atoms): 29 s on one H100.", "r²SCAN in our DFT code: both charges' relaxations, the points of both curves, and the searches for lower electronic states (144 atoms): 1,430 s on 32 vCPUs (AMD EPYC 9755).", "r²SCAN relaxation of the perfect supercell, and band edges in the primitive cell, in our DFT code (144 atoms): 14 s on 32 vCPUs (AMD EPYC)."]}